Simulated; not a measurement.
{"formula": "Na3Sr3Bi2Sb", "space_group": "P-62m", "property": "band gap", "method": {"name": "HSE06, without phonons or spin–orbit coupling, but for the values that name the coupling", "program": "dft", "known_error": "In our tests on 56 compounds of Tl, Pb or Bi, HSE06 without spin–orbit coupling missed the measured gap by 0.5 eV on average, and was usually too wide."}, "notes": ["The change that spin–orbit coupling makes to the gap is from HSE06 made self-consistent with it.", "In our tests on 16 gaps under 4 eV, HSE06 with the coupling was 0.2 eV narrower than measured on average, and it can be 1 eV narrower in an ionic crystal.", "The remaining notes are on the crystal's structure and ground state.", "The ground state's two gaps alone don't show whether spin–orbit coupling has inverted the bands."], "caution": "Some of these results are doubtful; see the notes after them.", "values": {"band_gap_eV": 1.14, "gap_type": "direct", "valence_top_at": "Γ", "conduction_bottom_at": "Γ", "least_direct_gap_eV": 1.14, "band_gap_with_spin_orbit_eV": 0.73, "least_direct_gap_with_spin_orbit_eV": 0.73}, "structure": {"cell": {"a": 8.302, "c": 4.904}, "sites": [["Na", "3f", 0.2383, 0, 0], ["Sr", "3g", 0.5854, 0, 0.5], ["Bi", "2c", "1/3", "2/3", 0], ["Sb", "1b", 0, 0, 0.5]], "relaxed_in": "r²SCAN+rVV10", "starting_structure": "a calculated one from the Open Quantum Materials Database"}, "ground_state": {"method": "r²SCAN+rVV10", "program": "dft", "energy_above_hull_meV_per_atom": 2, "band_gap_eV": 1.12, "band_gap_with_spin_orbit_eV": 0.76, "magnetic_order": "none"}, "notes_on_the_results": {"notes": ["In so narrow a gap the coupling may have inverted the bands, which this calculation doesn't check."]}, "run_times": {"this_property": ["HSE06 single point with band energies, 3 runs (9 atoms): from 10 s (36 k-points, bands at 1 k-point) to 54 s (16 k-points, bands at 2 k-points) on 16 vCPUs, summing to 89 s.", "HSE06+SOC single point (9 atoms, 36 k-points): 1.7 min on 16 vCPUs (Intel Xeon).", "Together these used 51 vCPU-minutes."]}}